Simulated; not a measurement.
{"material": "amorphous SiO₂/largely crystalline HfO₂ with an oxide layer of 50% La and 50% Zr", "family": "dipole layers between amorphous silica and largely crystalline hafnia", "design": {"dopant": "Zr", "codopant": "La", "share": 50}, "added_cations_1e14_per_cm2": {"La": 3.63, "Zr": 3.63}, "method": "Learned potentials made this structure. NEP89 quenched the two films, and PET-MAD relaxed them, and then, with every mass set to 25 u, melted the middle of the stack at 5000 K, held it at 3200 K for 4.5 ps, cooled it to 1400 K in 9 ps and then to 100 K, and relaxed it. r²SCAN at 500 eV (PAW, Γ point, dipole correction) then relaxed it for up to 12 steps, towards 0.12 eV/Å. Atoms tagged 0 stayed where the potentials put them, and those tagged 2 moved as one body. The undoped stacks' and crystalline oxides' values were calculated beforehand in the DFT code, with the same PAW files. A threshold shift is the vacuum step of a blank, which is the same stack with a layer of HfO₂, less this stack's.", "check_against_measurements": "This method missed its check: for six elements, differences between mean shifts were 0.32 V off, where 0.25 was allowed and predicting no change gives 0.44. That supports a large change's direction, and not its size. The other quantities are unchecked. No measured shift was compared for Zr.", "limits": "There is no silicon channel, gate metal or fixed charge, and the layer was put at the interface by hand. The potentials have no explicit long-range electrostatics. PET-MAD's energies favour large dipoles more than r²SCAN's do, so it probably exaggerates differences between layers. The slab's free faces can set its gap. The melt's height is fixed by an assumed volume for each oxide, which the added thickness mostly repeats.", "note": "This is one small glass. Its step scatters from glass to glass by 0.6 to 1.2 V, depending on the layer, so only the mean of many is a prediction. A state's shares are as the DFT code divides it among the atoms, and another division would give other shares.", "zero_of_the_shifts": "The blank only adds HfO₂ to HfO₂, which should shift nothing, yet its vacuum step lies 0.26 ± 0.05 V from that of the stack with no layer, for an unknown cause. So the zero of these shifts is unsure by about that much, and those from the blank were mostly more negative than the measured ones.", "threshold_shift_of_all_cells_V": {"mean": -0.437, "standard_error": 0.067, "cells": 128, "mean_from_the_stack_with_no_layer": -0.173}, "r2SCAN": {"vacuum_step_hafnia_less_silica_eV": -0.719, "slab_gap_eV": 4.165, "highest_filled_state_shares": {"O": 0.94, "Si": 0.0, "Hf": 0.04, "Zr": 0.0, "La": 0.02}, "lowest_empty_state_shares": {"O": 0.39, "Si": 0.03, "Hf": 0.08, "Zr": 0.27, "La": 0.23}, "threshold_shift_V": -0.288, "largest_force_left_eV_per_angstrom": 0.102, "dopants": {"La": {"effective_coordination_number": 6.02, "oxygen_bond_angstrom": 2.464, "share_of_its_oxygens_on_Si": 0.36, "share_of_its_oxygens_on_Hf": 0.68}, "Zr": {"effective_coordination_number": 5.39, "oxygen_bond_angstrom": 2.074, "share_of_its_oxygens_on_Si": 0.33, "share_of_its_oxygens_on_Hf": 0.67}}, "Si_O_Si_bridges": 42, "oxygens_on_one_Si": 13, "O_O_bonds": 0}, "structure_from_the_learned_potentials": {"cell_angstrom": [10.5, 10.5, 29.0], "elements": "O Si O Si O O O O O O Si O Si O O O O Si O Si O O O Si O O Si O O O O Si Si Si O O Si O Si O O O O O O O Si Si Si O Si O Si Si O Si O O O O Si O Si Si O O O O O O Si O O Hf O O Hf Hf Hf Hf O Hf O O Hf O Hf Hf Hf Hf O Hf O O O Hf O O Hf Hf O O O O O O O O O O O Hf Hf O O O O O Hf O Hf Hf O Hf Hf O O O Hf O O O O O O O Hf O O O O O O O O O O O Zr O La O O Zr O O O La O O Zr Zr La O La O", "tags": "0111001110100100101001000110011000001110001100011101000001111011111110112112122221121222211112211221122221221212112122212112111222211211111212111111111111111111111111", "positions_angstrom": [[3.092, 1.121, 7.456], [9.774, 6.627, 12.02], [6.669, 4.936, 12.698], [7.738, 10.078, 10.598], [2.183, 6.984, 5.665], [3.866, 6.94, 7.706], [1.679, 2.224, 9.436], [0.065, 6.51, 10.567], [3.625, 0.369, 11.281], [9.058, 6.115, 8.374], [2.653, 9.717, 10.737], [5.565, 9.463, 7.298], [1.804, 0.98, 8.422], [0.427, 4.485, 8.86], [3.583, 2.873, 5.642], [0.832, 9.074, 6.304], [9.703, 2.638, 10.222], [8.568, 6.41, 6.864], [2.087, 10.112, 9.265], [7.041, 9.083, 7.86], [3.903, 4.361, 7.939], [9.963, 5.467, 13.131], [1.005, 6.893, 7.977], [4.42, 4.039, 6.425], [9.868, 6.897, 5.975], [4.991, 6.241, 9.965], [7.083, 3.438, 12.216], [9.535, 0.22, 5.296], [8.294, 2.97, 7.925], [1.26, 3.955, 11.357], [3.513, 8.315, 10.805], [8.001, 0.454, 5.828], [0.483, 0.132, 6.03], [3.167, 1.306, 5.851], [6.786, 10.088, 5.09], [8.024, 4.979, 6.241], [2.786, 4.658, 11.231], [5.587, 7.34, 12.222], [7.005, 6.495, 12.6], [7.524, 7.674, 7.106], [7.779, 2.079, 5.65], [0.487, 0.898, 7.477], [7.202, 9.015, 9.46], [0.489, 1.589, 16.513], [7.997, 10.326, 7.358], [5.934, 3.531, 6.632], [3.774, 6.914, 6.061], [8.203, 2.531, 9.556], [0.632, 3.33, 9.935], [10.107, 8.063, 12.753], [7.532, 3.424, 6.574], [5.187, 1.351, 19.866], [3.947, 5.738, 8.812], [5.308, 9.598, 5.701], [4.627, 8.132, 5.35], [0.841, 7.464, 6.453], [4.285, 0.281, 5.284], [7.655, 1.038, 9.847], [6.833, 9.885, 11.917], [9.306, 9.857, 10.992], [10.352, 9.604, 12.226], [4.343, 5.45, 5.597], [0.047, 6.057, 9.001], [4.292, 6.986, 11.262], [8.191, 6.715, 11.54], [3.309, 5.966, 12.112], [5.423, 10.017, 18.049], [2.673, 5.402, 9.777], [1.372, 9.579, 11.686], [1.712, 0.873, 5.219], [9.744, 2.725, 16.722], [7.278, 3.443, 10.585], [3.794, 3.165, 21.903], [6.984, 1.545, 14.576], [2.647, 1.377, 20.289], [8.994, 8.412, 23.857], [0.946, 8.158, 17.901], [10.291, 3.16, 23.486], [2.38, 8.413, 22.385], [5.043, 3.161, 23.487], [6.515, 10.161, 22.095], [6.699, 8.478, 18.674], [2.455, 8.5, 16.458], [9.043, 6.66, 21.9], [9.357, 10.1, 19.751], [8.994, 1.414, 23.857], [10.291, 6.66, 23.485], [10.292, 10.16, 23.486], [7.628, 1.411, 22.382], [1.656, 4.867, 18.374], [8.756, 1.906, 15.521], [4.2, 3.202, 19.787], [8.507, 2.609, 17.903], [9.043, 10.16, 21.9], [3.745, 8.414, 23.861], [6.596, 5.128, 18.322], [7.915, 6.835, 18.313], [3.745, 4.918, 23.861], [2.379, 4.914, 22.386], [3.976, 6.806, 19.868], [2.403, 2.09, 13.696], [0.935, 4.911, 23.908], [3.745, 1.414, 23.86], [8.994, 4.912, 23.858], [1.266, 6.663, 22.097], [5.236, 8.426, 20.049], [9.045, 3.161, 21.899], [6.188, 8.41, 23.906], [10.462, 1.391, 19.954], [6.516, 3.16, 22.097], [10.368, 8.236, 19.733], [5.042, 10.16, 23.487], [1.426, 1.442, 18.526], [7.887, 8.536, 20.29], [6.187, 1.411, 23.908], [7.918, 4.782, 19.975], [1.265, 3.161, 22.098], [1.266, 10.163, 22.097], [7.629, 4.911, 22.382], [10.073, 4.022, 15.758], [2.378, 1.412, 22.386], [9.387, 6.458, 19.766], [0.289, 10.111, 18.167], [7.628, 8.412, 22.382], [3.953, 10.173, 19.785], [2.67, 4.936, 20.174], [7.907, 1.419, 20.17], [3.794, 10.162, 21.902], [5.042, 6.66, 23.486], [6.515, 6.66, 22.095], [3.794, 6.664, 21.901], [0.002, 4.819, 20.107], [8.015, 10.066, 18.175], [0.936, 8.411, 23.909], [0.249, 3.303, 18.147], [2.817, 3.075, 18.315], [9.351, 3.127, 19.794], [2.886, 0.115, 18.104], [10.173, 8.075, 16.35], [0.936, 1.41, 23.91], [7.521, 10.112, 14.669], [6.187, 4.91, 23.908], [5.815, 3.241, 18.412], [2.701, 8.528, 20.28], [8.305, 2.79, 13.066], [5.131, 5.108, 19.874], [5.922, 2.513, 12.933], [5.262, 6.863, 17.924], [6.655, 1.369, 18.364], [7.185, 5.0, 16.467], [8.966, 6.099, 15.677], [10.245, 0.19, 13.414], [0.099, 6.226, 18.023], [3.693, 6.947, 16.482], [3.807, 3.463, 11.439], [2.607, 6.846, 18.382], [6.042, 1.511, 16.292], [4.03, 10.44, 16.099], [4.843, 8.328, 15.179], [7.338, 7.272, 13.98], [6.122, 9.073, 13.683], [3.941, 1.789, 12.601], [9.75, 10.177, 15.688], [5.059, 0.363, 13.95], [0.119, 2.964, 13.659], [2.675, 5.298, 16.486]]}, "structure_after_r2SCAN": {"cell_angstrom": [10.5, 10.5, 29.0], "elements": "O Si O Si O O O O O O Si O Si O O O O Si O Si O O O Si O O Si O O O O Si Si Si O O Si O Si O O O O O O O Si Si Si O Si O Si Si O Si O O O O Si O Si Si O O O O O O Si O O Hf O O Hf Hf Hf Hf O Hf O O Hf O Hf Hf Hf Hf O Hf O O O Hf O O Hf Hf O O O O O O O O O O O Hf Hf O O O O O Hf O Hf Hf O Hf Hf O O O Hf O O O O O O O Hf O O O O O O O O O O O Zr O La O O Zr O O O La O O Zr Zr La O La O", "tags": "0111001110100100101001000110011000001110001100011101000001111011111110112112122221121222211112211221122221221212112122212112111222211211111212111111111111111111111111", "positions_angstrom": [[3.092, 1.121, 7.456], [9.744, 6.802, 11.907], [6.618, 5.128, 12.488], [7.816, 10.151, 10.502], [2.183, 6.984, 5.665], [3.866, 6.94, 7.706], [1.657, 2.211, 9.452], [0.099, 6.599, 10.514], [3.72, 0.363, 11.061], [9.058, 6.115, 8.374], [2.668, 9.731, 10.649], [5.565, 9.463, 7.298], [1.804, 0.98, 8.422], [0.427, 4.494, 8.84], [3.583, 2.873, 5.642], [0.832, 9.074, 6.304], [9.682, 2.681, 10.224], [8.568, 6.41, 6.864], [2.034, 10.077, 9.198], [7.041, 9.083, 7.86], [3.903, 4.361, 7.939], [9.886, 5.649, 13.006], [1.005, 6.893, 7.977], [4.42, 4.039, 6.425], [9.868, 6.897, 5.975], [4.994, 6.218, 9.957], [7.04, 3.642, 12.012], [9.535, 0.22, 5.296], [8.294, 2.97, 7.925], [1.233, 4.01, 11.328], [3.44, 8.293, 10.691], [8.001, 0.454, 5.828], [0.483, 0.132, 6.03], [3.167, 1.306, 5.851], [6.786, 10.088, 5.09], [8.024, 4.979, 6.241], [2.748, 4.738, 11.182], [5.57, 7.496, 12.086], [6.998, 6.674, 12.424], [7.524, 7.674, 7.106], [7.779, 2.079, 5.65], [0.487, 0.898, 7.477], [7.216, 9.044, 9.447], [0.418, 1.924, 16.153], [7.997, 10.326, 7.358], [5.934, 3.531, 6.632], [3.774, 6.914, 6.061], [8.195, 2.589, 9.524], [0.616, 3.342, 9.918], [10.085, 8.242, 12.628], [7.532, 3.424, 6.574], [5.039, 1.707, 19.472], [3.947, 5.738, 8.812], [5.308, 9.598, 5.701], [4.627, 8.132, 5.35], [0.841, 7.464, 6.453], [4.285, 0.281, 5.284], [7.622, 1.115, 9.805], [6.987, 9.995, 11.855], [9.415, 9.964, 10.769], [10.376, 9.767, 12.083], [4.343, 5.45, 5.597], [0.05, 6.07, 8.985], [4.272, 7.028, 11.205], [8.183, 6.912, 11.368], [3.298, 6.015, 12.078], [5.311, 10.39, 17.657], [2.629, 5.482, 9.734], [1.442, 9.715, 11.68], [1.712, 0.873, 5.219], [9.645, 3.027, 16.418], [7.24, 3.6, 10.392], [3.616, 3.517, 21.466], [6.943, 1.737, 14.301], [2.508, 1.736, 19.87], [8.816, 8.763, 23.421], [0.922, 8.484, 17.7], [10.113, 3.512, 23.049], [2.202, 8.764, 21.948], [4.865, 3.512, 23.05], [6.336, 10.512, 21.659], [6.571, 8.832, 18.227], [2.363, 8.885, 16.131], [8.865, 7.011, 21.463], [9.205, 10.457, 19.355], [8.816, 1.765, 23.421], [10.113, 7.012, 23.049], [10.114, 10.511, 23.05], [7.45, 1.762, 21.945], [1.62, 5.177, 17.828], [8.707, 2.191, 15.205], [4.068, 3.559, 19.366], [8.398, 2.908, 17.541], [8.865, 10.511, 21.464], [3.567, 8.765, 23.424], [6.476, 5.477, 17.878], [7.804, 7.19, 17.868], [3.566, 5.269, 23.425], [2.2, 5.265, 21.949], [3.872, 7.121, 19.446], [2.653, 1.858, 13.746], [0.757, 5.262, 23.471], [3.566, 1.766, 23.423], [8.816, 5.264, 23.422], [1.088, 7.014, 21.66], [5.077, 8.758, 19.602], [8.867, 3.513, 21.462], [6.01, 8.762, 23.469], [10.312, 1.741, 19.592], [6.338, 3.512, 21.66], [10.184, 8.57, 19.379], [4.864, 10.512, 23.05], [1.304, 1.793, 18.182], [7.698, 8.917, 19.858], [6.009, 1.762, 23.472], [7.751, 5.134, 19.534], [1.087, 3.513, 21.662], [1.088, 10.514, 21.661], [7.451, 5.262, 21.945], [10.027, 4.298, 15.452], [2.2, 1.764, 21.949], [9.244, 6.761, 19.37], [0.23, 10.452, 17.859], [7.45, 8.763, 21.946], [3.843, 10.519, 19.338], [2.523, 5.258, 19.709], [7.743, 1.738, 19.76], [3.616, 10.514, 21.465], [4.864, 7.012, 23.049], [6.337, 7.012, 21.658], [3.616, 7.015, 21.465], [-0.213, 5.145, 19.831], [7.928, 10.405, 17.729], [0.758, 8.763, 23.473], [0.142, 3.645, 17.81], [2.732, 3.396, 17.853], [9.218, 3.479, 19.422], [2.787, 0.519, 17.675], [10.168, 8.384, 16.119], [0.758, 1.762, 23.473], [7.455, 10.289, 14.623], [6.009, 5.261, 23.471], [5.674, 3.593, 18.002], [2.497, 8.886, 19.754], [8.277, 2.999, 12.818], [5.004, 5.455, 19.472], [5.89, 2.698, 12.682], [5.158, 7.186, 17.468], [6.499, 1.715, 17.974], [7.2, 5.233, 16.111], [9.003, 6.404, 15.424], [10.182, 0.425, 13.187], [0.04, 6.525, 17.713], [3.561, 7.31, 16.054], [3.751, 3.529, 11.302], [2.543, 7.125, 17.939], [5.913, 1.879, 15.913], [3.732, 10.886, 15.594], [4.69, 8.569, 14.806], [7.346, 7.435, 13.808], [6.151, 9.228, 13.554], [3.994, 1.814, 12.376], [9.671, 10.435, 15.528], [5.143, 0.533, 13.648], [0.014, 3.072, 13.516], [2.528, 5.628, 15.999]]}, "run_times": ["melt and quench of 2 cells with the learned potential PET-MAD, 64 runs (166 atoms): 2,901 to 5,282 s each on 4 vCPUs (AMD EPYC, Intel Xeon).", "r²SCAN relaxation, 128 runs (166 atoms): 140 to 1,942 s each on 16 vCPUs (AMD EPYC, Intel Xeon).", "HSE06 single point, 4 runs (166 atoms): 425 to 568 s each on 16 vCPUs (AMD EPYC)."]}